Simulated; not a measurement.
{"formula": "Sr6AsP3", "space_group": "P2_1/c", "property": "electric field gradients and quadrupole couplings", "method": {"name": "r²SCAN+rVV10", "program": "dft", "known_error": "In our tests on 74 crystals, 83 quadrupole couplings of various elements lay typically 10% from the measured ones, and within 25% four times in five, though small ones can be far off."}, "notes": ["The gradients are for atoms at rest. Vzz is the tensor's principal value of largest size. A coupling is the size of eQVzz/h, for the isotope's tabulated quadrupole moment Q (Stone, IAEA, INDC(NDS)-0833, 2021). A site's number counts its element's sites in the structure's order.", "The remaining notes are on the crystal's structure and ground state.", "The gap in r²SCAN+rVV10 is typically 20 to 30% too narrow, by our tests."], "structure": {"cell": {"a": 7.652, "b": 8.015, "c": 13.139, "beta": 123.58}, "sites": [["Sr", "4e", 0.0989, 0.0869, 0.2518], ["Sr", "4e", 0.292, 0.6891, 0.0975], ["Sr", "4e", 0.3856, 0.1765, 0.0541], ["As", "2a", 0, 0, 0], ["P", "2d", 0.5, 0, 0.5], ["P", "4e", 0.2889, 0.0697, 0.7706]], "relaxed_in": "r²SCAN+rVV10", "starting_structure": "a calculated one from the Alexandria database"}, "values": {"sites": {"Sr1": {"Vzz_1e21_V_per_m2": 8.87, "asymmetry": 0.39, "isotope": "87Sr", "quadrupole_coupling_size_MHz": 65.4, "highest_NQR_line_MHz": 10.8}, "Sr2": {"Vzz_1e21_V_per_m2": 8.04, "asymmetry": 0.77, "isotope": "87Sr", "quadrupole_coupling_size_MHz": 59.3, "highest_NQR_line_MHz": 9.38}, "Sr3": {"Vzz_1e21_V_per_m2": -9.89, "asymmetry": 0.71, "isotope": "87Sr", "quadrupole_coupling_size_MHz": 72.9, "highest_NQR_line_MHz": 11.6}, "As": {"Vzz_1e21_V_per_m2": 6.75, "asymmetry": 0.66, "Vzz_axis": "at 73° to its shortest bond (to Sr)", "isotope": "75As", "quadrupole_coupling_size_MHz": 50.8, "highest_NQR_line_MHz": 27.2}, "P1": {"Vzz_1e21_V_per_m2": 3.34, "asymmetry": 0.58}, "P2": {"Vzz_1e21_V_per_m2": -2.13, "asymmetry": 0.51}}}, "ground_state": {"method": "r²SCAN+rVV10", "program": "dft", "energy_above_hull_meV_per_atom": 64, "magnetic_order": "none"}, "notes_on_the_results": {"notes": ["By Löwdin's projections, As's p orbital along the axis of Vzz holds 1.34 electrons, and the two across it 1.40 each on average. These counts move charge from anions to cations, so they compare only between sites with like neighbours, and to about 0.03 electron. In our tests an imbalance of under 0.2 electron followed the gradient poorly."]}, "run_times": {"this_property": ["r²SCAN+rVV10 single point with electric field gradients (20 atoms, 60 k-points): 17 s on 16 vCPUs (AMD EPYC).", "r²SCAN+rVV10 single point (20 atoms, 60 k-points): 27 s on 16 vCPUs (AMD EPYC).", "Together these used 12 vCPU-minutes."]}}